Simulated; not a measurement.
{"formula": "Cs2BaCdCl6", "space_group": "Fm-3m", "property": "spin–orbit splittings at the band edges", "method": {"name": "r²SCAN with spin–orbit coupling", "program": "dft", "known_error": "In our tests on 11 semiconductors with no atom heavier than tellurium, r²SCAN's split-off energies were typically 5% under the measured ones (in Carrier and Wei, arXiv:cond-mat/0403409), while its gaps are usually too narrow, and its spin splittings have had only one test against measurement (Sakano et al., arXiv:1205.3005)."}, "notes": ["The bands, and so the gap, were made self-consistent with spin–orbit coupling, with no atom moved.", "The crystal has an inversion, which with time reversal keeps every level twofold, so no band's spins are split.", "The remaining notes are on the crystal's structure and ground state.", "The gap of a halide in r²SCAN+rVV10 is typically 25 to 35% too narrow, by our tests."], "structure": {"cell": {"a": 11.104}, "sites": [["Cs", "8c", 0.25, 0.25, 0.25], ["Ba", "4a", 0, 0, 0], ["Cd", "4b", 0.5, 0.5, 0.5], ["Cl", "24e", 0.2659, 0, 0]], "relaxed_in": "r²SCAN+rVV10", "starting_structure": "a calculated one from the Alexandria database"}, "values": {"r²SCAN_gap_without_the_coupling_eV": 5.13, "r²SCAN_gap_with_the_coupling_eV": 5.09, "valence_top_at": "L", "conduction_bottom_at": "Γ", "valence_spin_splitting_meV": 0, "valence_spin_splitting_coefficient_α_eV_Å": 0, "conduction_spin_splitting_meV": 0, "conduction_spin_splitting_coefficient_α_eV_Å": 0}, "ground_state": {"method": "r²SCAN+rVV10", "program": "dft", "energy_above_hull_meV_per_atom": 62, "magnetic_order": "none"}, "notes_on_the_results": {"notes": ["Without the coupling, neither edge is a threefold level that lies clear of the other bands, so no split-off energy is given."]}, "run_times": {"this_property": ["r²SCAN single point, 2 runs (10 atoms): 7 s (3×3×3 k-mesh) and 12 s (5×5×5 k-mesh) on 4 vCPUs (Intel Xeon).", "r²SCAN single point with band energies, 2 runs (10 atoms, 3×3×3 k-mesh): 10 s (bands at 5 k-points) and 16 s (bands at 21 k-points) on 4 vCPUs (Intel Xeon).", "r²SCAN+SOC single point with band energies (10 atoms, 3×3×3 k-mesh, with a search for the band edges over many further k-points): 4 s on 16 vCPUs (Intel Xeon).", "Together these used 4.1 vCPU-minutes."]}}